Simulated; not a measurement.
{"formula": "C7H14ClN10NdO6", "space_group": "P-1", "property": "one free layer's structure and bands, and the energy to peel it off the crystal", "method": {"name": "r²SCAN+rVV10, with HSE06 for the gap that is marked so", "program": "our DFT code", "known_error": "In our tests its exfoliation energies lay within the wide scatter of measurements for three crystals and 35% under the one measurement for a fourth, the gaps of 11 monolayers were on average a fifth narrower than tunnelling spectra give on a substrate (which itself narrows them), and the ionisation energies of three dichalcogenides were within 0.15 eV of the usual values on a substrate, so that with the narrow gaps their affinities came out 0.4 to 0.6 eV too large, while wide-gap BN's ionisation energy was 1.5 eV too small. Those tests were all without HSE06."}, "notes": ["Energies are for each Å² that the layer has in the crystal.", "The layers touch through hydrogen atoms and may be held by hydrogen bonds, which hold none of the crystals in our tests.", "Here k is in the reciprocal vectors of the layer's cell.", "The band edges leave out the 4f levels of Nd, which may really lie in the gap and set the ionisation energy or the affinity.", "The layer's values leave out spin–orbit coupling.", "The shortest contact between the crystal's layers is N–H.", "The layer was relaxed with about 14 Å of vacuum between its images, keeping its symmetry, and wasn't tested for distortions or unstable vibrations. Its cell is converged to about 0.3% by its stress, with any steps made between relaxations in fixed cells.", "The space group and the ground state are the bulk crystal's, as are the sizes of the errors in the later notes, though their warnings about the method hold for the layer too.", "The remaining notes are on the crystal's structure and ground state.", "Nd is calculated as trivalent, with its 4f electrons held in the core, so their moment and levels are left out. Its PAW file is pslibrary's, regenerated with an added f projector that was set by agreement with VASP.", "The gap in r²SCAN+rVV10 is usually too narrow, but the 4f levels that are left out, above all Pr's and Tb's, can really lie inside a wide gap, and make the real one narrower still."], "caution": "Some of these results are doubtful; see the notes after them.", "structure": {"free_layer": {"layer_group_in_its_standard_setting": "p-1", "cell": {"a": 9.463, "b": 9.839, "gamma": 114.04}, "columns": ["element", "x", "y", "height_Å"], "atoms": [["Nd", 0.7953, 0.0548, -1.002], ["Nd", 0.2047, 0.9452, 1.002], ["C", 0.9954, 0.5301, -3.187], ["C", 0.4263, 0.5389, -2.845], ["C", 0.3138, 0.9981, -2.52], ["C", 0.837, 0.6642, -2.247], ["C", 0.9373, 0.7667, -1.146], ["C", 0.3043, 0.6443, -1.123], ["C", 0.4309, 0.7822, -0.519], ["C", 0.5691, 0.2178, 0.519], ["C", 0.6957, 0.3557, 1.123], ["C", 0.0627, 0.2333, 1.146], ["C", 0.163, 0.3358, 2.247], ["C", 0.6862, 0.0019, 2.52], ["C", 0.5737, 0.4611, 2.845], ["C", 0.0046, 0.4699, 3.187], ["O", 0.0385, 0.1404, -2.265], ["O", 0.2644, 0.0552, -1.373], ["O", 0.5663, 0.8155, -0.915], ["O", 0.9035, 0.8734, -0.842], ["O", 0.0441, 0.7409, -0.629], ["O", 0.6131, 0.1458, -0.291], ["O", 0.3869, 0.8542, 0.291], ["O", 0.9559, 0.2591, 0.629], ["O", 0.0965, 0.1266, 0.842], ["O", 0.4337, 0.1845, 0.915], ["O", 0.7356, 0.9448, 1.373], ["O", 0.9615, 0.8596, 2.265], ["N", 0.1001, 0.6414, -3.916], ["N", 0.4471, 0.6418, -3.829], ["N", 0.9977, 0.3988, -2.934], ["N", 0.4564, 0.4186, -2.906], ["N", 0.8744, 0.5385, -2.532], ["N", 0.8753, 0.3291, -2.116], ["N", 0.8007, 0.4093, -1.868], ["N", 0.4087, 0.3499, -1.717], ["N", 0.3607, 0.5402, -1.655], ["N", 0.352, 0.4205, -0.953], ["N", 0.648, 0.5795, 0.953], ["N", 0.6393, 0.4598, 1.655], ["N", 0.5913, 0.6501, 1.717], ["N", 0.1993, 0.5907, 1.868], ["N", 0.1247, 0.6709, 2.116], ["N", 0.1256, 0.4615, 2.532], ["N", 0.5436, 0.5814, 2.906], ["N", 0.0023, 0.6012, 2.934], ["N", 0.5529, 0.3582, 3.829], ["N", 0.8999, 0.3586, 3.916], ["H", 0.5014, 0.6215, -4.627], ["H", 0.0654, 0.7112, -4.413], ["H", 0.1869, 0.621, -4.334], ["H", 0.5056, 0.7511, -3.538], ["H", 0.3191, 0.0664, -3.396], ["H", 0.8453, 0.7299, -3.148], ["H", 0.2291, 0.8849, -2.683], ["H", 0.0771, 0.2382, -2.674], ["H", 0.4279, 0.9988, -2.353], ["H", 0.2521, 0.682, -1.934], ["H", 0.1237, 0.1181, -1.925], ["H", 0.7172, 0.6205, -1.909], ["H", 0.3379, 0.1617, -1.309], ["H", 0.2152, 0.5871, -0.392], ["H", 0.7848, 0.4129, 0.392], ["H", 0.6621, 0.8383, 1.309], ["H", 0.2828, 0.3795, 1.909], ["H", 0.8763, 0.8819, 1.925], ["H", 0.7479, 0.318, 1.934], ["H", 0.572, 0.0012, 2.353], ["H", 0.9229, 0.7618, 2.674], ["H", 0.7709, 0.1151, 2.683], ["H", 0.1547, 0.2701, 3.148], ["H", 0.6809, 0.9336, 3.396], ["H", 0.4944, 0.2489, 3.538], ["H", 0.8131, 0.379, 4.334], ["H", 0.9346, 0.2888, 4.413], ["H", 0.4986, 0.3785, 4.627], ["Cl", 0.6866, 0.9877, -3.588], ["Cl", 0.3134, 0.0123, 3.588]], "relaxed_in": "r²SCAN+rVV10"}, "bulk_crystal": {"cell": {"a": 8.862, "b": 10.005, "c": 9.76, "alpha": 65.53, "beta": 71.71, "gamma": 85.7}, "sites": [["Nd", "2i", 0.1107, 0.0616, 0.1723], ["C", "2i", 0.0838, 0.7952, 0.5473], ["C", "2i", 0.1251, 0.7755, 0.0349], ["C", "2i", 0.1676, 0.6658, 0.6383], ["C", "2i", 0.2425, 0.6685, 0.0993], ["C", "2i", 0.2985, 0.0325, 0.588], ["C", "2i", 0.3255, 0.5613, 0.4443], ["C", "2i", 0.373, 0.5511, 0.9092], ["O", "2i", -0.0128, 0.8549, 0.626], ["O", "2i", 0.0762, 0.7643, 0.9325], ["O", "2i", 0.0851, 0.8703, 0.0907], ["O", "2i", 0.1222, 0.8346, 0.4005], ["O", "2i", 0.1629, 0.0695, 0.69], ["O", "2i", 0.2748, 0.1346, 0.8924], ["N", "2i", 0.1149, 0.4321, 0.6356], ["N", "2i", 0.19, 0.4206, 0.1313], ["N", "2i", 0.1807, 0.3612, 0.551], ["N", "2i", 0.2052, 0.559, 0.5712], ["N", "2i", 0.2401, 0.3437, 0.0503], ["N", "2i", 0.2726, 0.5523, 0.0453], ["N", "2i", 0.3107, 0.4358, 0.4312], ["N", "2i", 0.3542, 0.4189, 0.9115], ["N", "2i", 0.4419, 0.6683, 0.3542], ["N", "2i", 0.4697, 0.6647, 0.7911], ["H", "2i", 0.0942, 0.6103, 0.7609], ["H", "2i", 0.1506, 0.1773, 0.6327], ["H", "2i", 0.1925, 0.6179, 0.2276], ["H", "2i", 0.2238, 0.1088, 0.8299], ["H", "2i", 0.279, 0.7089, 0.6357], ["H", "2i", 0.2736, 0.0405, 0.4823], ["H", "2i", 0.3547, 0.7294, 0.0674], ["H", "2i", 0.3249, 0.9206, 0.6548], ["H", "2i", 0.3723, 0.0816, 0.8862], ["H", "2i", 0.4013, 0.1066, 0.5539], ["H", "2i", 0.4117, 0.7731, 0.3341], ["H", "2i", 0.4435, 0.3618, 0.2907], ["H", "2i", 0.4978, 0.7485, 0.8139], ["H", "2i", 0.4773, 0.3448, 0.7399], ["Cl", "2i", 0.4305, 0.043, 0.177]], "relaxed_in": "r²SCAN+rVV10", "starting_structure": "a measured one from the Crystallography Open Database"}}, "values": {"exfoliation_energy_meV_per_Å2": 33.5, "exfoliation_energy_meV_per_atom": 38, "exfoliation_energy_without_relaxing_the_layer_meV_per_Å2": 44.2, "layer_band_gap_eV": 4.35, "layer_gap_is_direct": null, "layer_least_direct_gap_eV": 4.36, "layer_least_direct_gap_at": "a point near k = (0.17, 0.17)", "layer_band_gap_hse06_eV": 5.46, "layer_ionisation_energy_eV": 6.04, "layer_electron_affinity_eV": 1.69, "layer_magnetic_order_without_4f_moments": "none", "layer_thickness_between_outermost_nuclei_Å": 9.25, "layer_strain_when_freed_percent": {"least": -3.0, "greatest": -1.3}, "layer_spacing_in_the_crystal_Å": 8.4, "shortest_contact_between_layers_Å": 1.87}, "ground_state": {"method": "r²SCAN+rVV10", "program": "our DFT code", "energy_above_hull_meV_per_atom": 209, "magnetic_order_without_4f_moments": "none"}, "notes_on_the_results": {"notes": ["The layer changes its shape when it's freed, with atoms moving by up to 1.7 Å.", "The layer's gap comes out indirect, with its valence top at Γ and its conduction bottom at a point near k = (0.19, 0.21), but by under 0.1 eV, too little for the method to settle.", "In HSE06, by our DFT code, at the same positions and without spin–orbit coupling, the layer's gap is 5.46 eV, direct or nearly so. The crystal's gap in HSE06 is 5.33 eV."]}, "run_times": {"this_property": ["Our DFT code, r²SCAN+rVV10 single point, 15 runs (78 atoms): from 17 s (9 k-points, cell with vacuum) to 25 s (36 k-points) on 16 vCPUs (AMD EPYC), summing to 5.3 min.", "Our DFT code, r²SCAN+rVV10 relaxation in a fixed cell, 10 runs (78 atoms): from 53 s (9 k-points, cell with vacuum, 12 steps) to 3.3 min (9 k-points, cell with vacuum, 37 steps) on 16 vCPUs (AMD EPYC), summing to 15 min.", "Our DFT code, r²SCAN+rVV10 single point with band energies, 2 runs (78 atoms, 9 k-points, cell with vacuum): 40 s (bands at 37 k-points) and 70 s (bands at 44 k-points) on 16 vCPUs (AMD EPYC).", "Our DFT code, HSE06 single point with band energies, 2 runs (78 atoms): 4.8 min (8 k-points, bands at 3 k-points) and 16 min (4 k-points, bands at 2 k-points, cell with vacuum) on 32 vCPUs (AMD EPYC).", "Together these used 17 vCPU-hours."]}}